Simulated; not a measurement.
{"formula": "LaP", "space_group": "Fm-3m", "property": "point defect", "of": {"defect": "C on P's site"}, "method": {"name": "HSE06 supercell at one k-point, with the atoms held where r²SCAN+rVV10 left them after a search in PBEsol, and corrected for its size", "program": "VASP 6.6.1, with our DFT code for the band gap and the permittivities, and pydefect 0.10.1 for the correction", "known_error": "Only two deep acceptors' levels were checked, which were 0.06 and 0.13 eV deeper than measured; those tests had no host whose gap r²SCAN closes."}, "notes": ["A shallow level's depth isn't the hybrid's own, since the model takes its mass and permittivity from the study in r²SCAN."], "caution": "Some of these results are doubtful; see the notes after them.", "values": {"host_band_gap_eV": 0.13, "stable_charges": [3, 2, 1, 0], "further_charges_may_be_stable": true, "transition_levels": [{"charges": "+3/+2", "above_valence_band_eV": 0.13, "below_conduction_band_eV": 0.0, "kind": "shallow donor"}, {"charges": "+2/+1", "above_valence_band_eV": 0.13, "below_conduction_band_eV": 0.0, "kind": "shallow donor"}, {"charges": "+1/0", "above_valence_band_eV": 0.13, "below_conduction_band_eV": 0.0, "kind": "shallow donor"}]}, "structure": {"cell": {"a": 6.05}, "sites": [["La", "4a", 0, 0, 0], ["P", "4b", 0.5, 0.5, 0.5]], "relaxed_in": "r²SCAN+rVV10", "starting_structure": "a measured one from the Crystallography Open Database"}, "ground_state": {"method": "r²SCAN+rVV10", "program": "our DFT code", "energy_above_hull_meV_per_atom": 0, "magnetic_order": "none"}, "notes_on_the_results": {"notes": ["Charges from +3 to −1 were calculated, in a supercell of 54 atoms whose images lie 12.8 Å apart. There, at one mean-value k-point, away from Γ, VASP relaxed 15 defect structures with PBEsol, and then, with r²SCAN+rVV10, the best at each charge that the defect held. A relaxation stops, often at its first step in the second functional, once it is predicted to gain under 4 meV more in the first or 8 meV in the second, and that gain is counted. One that runs out of steps may have up to 50 meV left. The size correction (after Kumagai and Oba) uses a static permittivity of 58. Across a direct gap of only 0.32 eV that permittivity may be too large, and so the correction too small. It may also be unconverged.", "VASP then ran HSE06 on five of the defect's structures and on the perfect cell, with the atoms held. Those are the states that were stable in r²SCAN or might become so, and the hybrid hasn't tested any other charge. The valence-band top is the perfect cell's highest level, moved by r²SCAN's step from its k-point to the true top, and the gap of 0.1 eV is HSE06's by our DFT code.", "As the Fermi level rises through the gap, the defect's charge goes from +3 to +2, then +1, then 0. (+3/+2) is shallow: no deeper state of its electron was found, and a hydrogen-like model with a calculated band mass of 0.16 free-electron masses binds it by under 0.01 eV. (+2/+1) is shallow: no deeper state of its electron was found, and a hydrogen-like model with a calculated band mass of 0.16 free-electron masses binds it by under 0.01 eV. (+1/0) is shallow: no deeper state of its electron was found, and a hydrogen-like model with a calculated band mass of 0.16 free-electron masses binds it by under 0.01 eV. No negative state was found to be stable in the gap (though the crossing (+3/−1) lies only 0.09 eV inside the conduction band).", "Counting from the valence-band top, the study from r²SCAN+rVV10's energies, in the same gap, has no level in the gap.", "At a charge of +3, it has 1 P at 1.73 Å and 2 La at 2.44 Å, where P had 6 La at 3.03 Å (of which 4 La are now 3.71 to 5.19 Å away), and lies 2.4 Å off the site.", "Much of the conduction-band bottom lies on La, whose 4f levels r²SCAN+rVV10 misplaces, so the defect's levels are less sure than usual. Not every starting structure settled in the search for a distortion that traps a hole at a charge of −1, so a lower state at a charge of 0 may have been missed.", "No charge more positive than +3 was calculated, though it may reach one, so a level may be missing. At a charge of +3 it has moved so far that it is really an interstitial beside a vacancy. With so narrow a gap in r²SCAN the bands are far from parabolic, so the band mass is rough, and so is a shallow level's depth. Only the nearest neighbours are listed, so longer bonds may be left out.", "The remaining notes are on the crystal's structure and ground state.", "The ground state's bands, in r²SCAN+rVV10, touch or overlap only slightly, and that functional can close a real gap."]}, "run_times": {"this_property": ["Our DFT code, r²SCAN single point, 2 runs (2 atoms): 4 s (6×6×6 k-mesh) and 7 s (16×16×16 k-mesh) on 4 vCPUs (AMD EPYC).", "Our DFT code, r²SCAN single point with band energies, 4 runs (2 atoms): from 4 s (9×9×9 k-mesh, bands at 3 k-points) to 6 s (9×9×9 k-mesh, bands at 132 k-points) on 4 vCPUs (AMD EPYC), summing to 20 s.", "Our DFT code, HSE06 single point with band energies, 4 runs (2 atoms, 7×7×7 k-mesh): from 13 s (bands at 2 k-points) to 34 s (bands at 6 k-points) on 16 vCPUs (AMD EPYC), summing to 84 s.", "Our DFT code, r²SCAN DFPT Γ-point phonons, permittivity and Born charges with their ground state (2 atoms, 9×9×9 k-mesh, 14×14×14 k-mesh for the density and further k-points of its own for the field's response): 19 s on 4 vCPUs (AMD EPYC).", "pydefect, finite-size charge corrections, 24 runs: 2 to 4 s each on 4 vCPUs, summing to 56 s.", "Its runs, timed or not, include those on the perfect crystal, and the semilocal search for the defect's structures."]}}